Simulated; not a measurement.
{"formula": "Bi2Se3", "space_group": "R-3m", "property": "relaxed structure and ground state", "method": {"name": "r²SCANh", "program": "dft", "in_general": "The crystal is relaxed with density functional theory in a plane-wave PAW code, using r²SCANh, a hybrid of r²SCAN with a tenth of exact exchange, with spin. DFT starts from a learned potential's guess (PET-MAD or PET-OMat) where that lies near the starting structure, and from the starting structure too where the guess goes far. A few collinear magnetic orders are tried wherever a moment survives, and the relaxation keeps the starting symmetry unless such an order lowers it. All this is at 0 K, for perfectly ordered crystals, without zero-point energy, spin–orbit coupling, a Hubbard U or long-range dispersion forces. Here r²SCAN relaxes each crystal first and searches its magnetic orders. r²SCANh then relaxes it again on a coarser k-mesh, and its energy is corrected to the usual mesh by the change that r²SCAN shows between the two. That leaves an error of about 2 meV per atom in an insulator, and up to 20 in a metal. Where both functionals give a crystal no moments and a gap of over 0.15 eV, and r²SCAN shows that the coarser mesh displaces its structure, that is corrected in the same way.", "caveats": ["Spin–orbit coupling, which is left out, may narrow or close this gap. In our tests on 266 insulators with bismuth, pooled over methods from PBE and r²SCAN to hybrids and G₀W₀, it took 0.45 eV off the gap in the median, and up to 1.7."]}, "values": {"volume_Å3_per_atom": 30.08, "density_g_per_cm3": 7.23, "formation_energy_eV_per_atom": -0.422, "band_gap_eV": 1.21, "least_direct_gap_eV": 1.21, "magnetic_order": "none"}, "structure": {"cell": {"a": 4.154, "c": 30.193}, "sites": [["Bi", "6c", 0, 0, 0.3976], ["Se", "3a", 0, 0, 0], ["Se", "6c", 0, 0, 0.2181]], "relaxed_in": "r²SCANh", "starting_structure": "a measured one from the Crystallography Open Database", "before_relaxation": {"space_group": "R-3m", "cell": {"a": 4.143, "c": 28.636}, "sites": [["Bi", "6c", 0, 0, 0.4008], ["Se", "3a", 0, 0, 0], ["Se", "6c", 0, 0, 0.2117]]}}, "measured": ["Measured at an unlisted temperature: a = 4.143 Å and c = 28.636 Å (Nakajima, Journal of Physics and Chemistry of Solids, 1963; COD 9011965). The relaxed volume is 6.0% larger. In the measured cell, the relaxed fractional coordinates put every atom within 0.19 Å of its measured place."], "notes_on_the_results": {"notes": ["Relaxed Bi₂Se₃: space group R-3m, 5 atoms in the primitive cell, 30.08 Å³ per atom, 7.23 g/cm³", "Neighbours: Bi has 6 Se (3 at 2.85 and 3 at 3.08 Å) [BiSe₆ octahedron, angles 85 to 94°]. Se1 has 6 Bi at 3.08 Å. Se2 has 3 Bi at 2.85 Å.", "The strongest bonds, judged by their lengths, form layers, and the shortest contact between those is Se–Se at 3.92 Å.", "Formation energy: −0.422 eV per atom, from rhombohedral Bi (space group R-3m) and trigonal Se (space group P3_121).", "Magnetism: no moments.", "r²SCAN had relaxed the crystal to 30.32 Å³ per atom.", "Band gap (r²SCANh): 1.21 eV, direct, at Γ. Spin–orbit coupling, which is left out, may narrow or close this gap. In our tests on 266 insulators with bismuth, pooled over methods from PBE and r²SCAN to hybrids and G₀W₀, it took 0.45 eV off the gap in the median, and up to 1.7. On this structure r²SCAN's gap is 0.84 eV, and direct."]}, "run_times": {"this_calculation": ["r²SCAN single point, 5 runs (5 atoms): from 3 s (64 k-points) to 11 s (100 k-points, spin-polarised) on 4 vCPUs (Intel Xeon), summing to 36 s.", "r²SCAN relaxation, 4 runs (5 atoms): from 31 s (121 k-points, 9 steps) to 95 s (392 k-points, 11 steps) on 4 vCPUs (Intel Xeon), summing to 3.6 min.", "r²SCANh relaxation (5 atoms, 64 k-points, 7 steps): 7.5 min on 16 vCPUs (Intel Xeon).", "r²SCANh single point, 2 runs (5 atoms): 36 s (100 k-points) and 40 s (64 k-points) on 16 vCPUs (Intel Xeon).", "r²SCAN single point with band energies, 2 runs (5 atoms, 169 k-points): 5 s (bands at 3 k-points) and 12 s (bands at 88 k-points) on 4 vCPUs (Intel Xeon).", "r²SCANh single point with band energies (5 atoms, 100 k-points, bands at 1 k-point): 96 s on 16 vCPUs (Intel Xeon).", "Together these used 3.1 vCPU-hours."]}}